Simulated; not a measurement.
{"formula": "Sr2MnMoO6", "space_group": "I4/m", "property": "band gap and magnetic moments under pressure", "method": {"name": "r²SCAN+U (U = 1.7 eV on Mn and 2.7 eV on Mo), from cells of slightly less and more volume with the shape and atoms relaxed, at 0 K", "program": "dft", "known_error": "In our tests of r²SCAN on nine mostly stiff crystals without moments, the gap's dE/d ln V was on average 1.0 eV from the measured one and its dE/dP 7 meV per GPa, though a soft crystal's error per GPa can be many times that, and those tests say nothing of a magnet's slopes."}, "notes": ["The remaining notes are on the crystal's structure and ground state.", "The gap in r²SCAN+U may be too narrow, but a U on Mo or W can also open a gap in a crystal that is really a metal.", "r²SCAN+U can choose the wrong magnetic order, or give one to a crystal that really has none."], "caution": "The crystal's structure or ground state is in some doubt; see the notes after the results.", "values": {"gap_slope_with_pressure_meV_per_GPa": 12.7, "gap_slope_with_log_volume_eV": -1.96, "least_direct_gap_slope_with_log_volume_eV": -3.98, "log_moment_slope_with_log_volume": 0.3, "hydrostatic_bulk_modulus_GPa": 155}, "structure": {"cell": {"a": 5.489, "c": 8.206}, "sites": [["Sr", "4d", 0, 0.5, 0.25], ["Mn", "2a", 0, 0, 0], ["Mo", "2b", 0, 0, 0.5], ["O", "4e", 0, 0, 0.2695], ["O", "8h", 0.2008, 0.2904, 0]], "relaxed_in": "r²SCAN+U (U = 1.7 eV on Mn and 2.7 eV on Mo)", "starting_structure": "a calculated one from the Materials Project"}, "ground_state": {"method": "r²SCAN+U", "program": "dft", "energy_above_hull_meV_per_atom": 21, "band_gap_eV": 0.76, "magnetic_order": "antiferromagnetic"}, "notes_on_the_results": {"notes": ["With 2% less and more volume (steps of 0.02 in ln V), and the shape and atoms relaxed, in the same magnetic order, the pressure changes by +3.26 and −2.94 GPa, which is a bulk modulus of 155 GPa. Each 1% of volume changes a by 0.30% and c by 0.40%.", "The r²SCAN+U gap changes by +37 meV when squeezed and by −42 meV when stretched, so dE/d ln V is −1.96 eV and dE/dP is 12.7 meV per GPa.", "The least direct gap changes by +79 meV when squeezed and by −80 meV when stretched, so its dE/d ln V is −3.98 eV and its dE/dP is 25.7 meV per GPa.", "The integral of the spin density's size, which is 0.51 μB per atom, changes by −0.58% when squeezed and by +0.61% when stretched, so d ln m/d ln V is 0.30.", "The remaining notes are on the crystal's structure and ground state.", "Started from a learned potential's guess instead, DFT relaxes the crystal into another form, with space group I4/m and 12.82 Å³ per atom, which is 17 meV per atom lower.", "The crystal lies 21 meV per atom above another structure of this formula, a measured one (COD 1532956) in space group P2_1/c."]}, "run_times": {"this_property": ["r²SCAN+U relaxation in a fixed cell, 9 runs (20 atoms, 150 k-points, spin-polarised): from 29 s (1 step) to 78 s (5 steps) on 16 vCPUs (AMD EPYC), summing to 7.0 min.", "r²SCAN+U single point with band energies, 3 runs (20 atoms, 150 k-points, spin-polarised): from 26 s to 29 s (both of those: bands at 67 k-points) on 16 vCPUs (AMD EPYC), summing to 82 s.", "Together these used 2.2 vCPU-hours."]}}